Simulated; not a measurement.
{"formula": "NaPbPdO4", "space_group": "C2/c", "property": "relaxed structure and formation energy", "method": {"name": "r²SCAN", "program": "dft", "known_error": "On oxides and halides in our tests, it missed measured formation enthalpies by 0.07 eV per atom and volumes by 1% on average. Its competing phases and elements may have used any of our builds. Put on one zero, their energies agreed within 0.13 meV per atom in nine of ten, but about one magnetic run in fifty ended in another state."}, "notes": ["A learned potential took the relaxation's first steps, and DFT finished it. No distortion of lower symmetry was looked for, except any that an order of spins or orbitals brings, so the crystal may be unstable against one.", "The values with spin–orbit coupling rest on a further run, with no atom moved and the spins started along c. All the others leave it out. In our tests on four compounds of Pb, formation energies lay 0.12 eV per atom below measured enthalpies on average without the coupling, and 0.03 below with it.", "The hull is built from a list of measured and predicted phases of these elements, in the same method. Most of those were relaxed by a learned potential and then loosely by DFT, which in a few left the potential's cell as it was.", "In our tests the cohesive energies of 22 transition metals missed by 0.4 eV per atom on average, and a compound carries its elements' errors in proportion.", "Without spin–orbit coupling, which lowers free atoms of Tl, Pb, Bi and Po, the cohesive energy is too high.", "A label such as O1 counts that element's sites, in the structure's order.", "The formation energy is relative to bcc Na, fcc Pb, fcc Pd (ferromagnetic in r²SCAN, unlike the real metal; the moments lower that metal by about 10 meV per Pd atom) and O₂ molecules.", "Our list of phases has no other structure of this formula, so none was compared.", "Its gap is called direct or indirect in the zone of the magnetic cell, which is twice as large as the crystal's primitive cell and folds its bands.", "r²SCAN can choose the wrong magnetic order, or give one to a crystal that really has none."], "caution": "Some of these results are doubtful; see the notes after them.", "structure": {"cell": {"a": 9.195, "b": 8.87, "c": 6.646, "beta": 133.14}, "sites": [["Na", "4e", 0, 0.3682, 0.25], ["Pb", "4c", 0.25, 0.25, 0], ["Pd", "4a", 0, 0, 0], ["O", "8f", 0.011, 0.2284, 0.5397], ["O", "8f", 0.2113, 0.0086, 0.9824]], "relaxed_in": "r²SCAN", "before_relaxation": {"source": "a calculated one from the Alexandria database", "space_group": "Imma", "cell": {"a": 6.778, "b": 6.786, "c": 8.964}, "sites": [["Na", "4e", 0, 0.25, 0.6192], ["Pb", "4a", 0, 0, 0], ["Pd", "4c", 0.25, 0.25, 0.25], ["O", "8h", 0, 0.0487, 0.2437], ["O", "8i", 0.2229, 0.25, 0.0216]]}}, "values": {"formation_energy_eV_per_atom": -0.999, "energy_above_hull_meV_per_atom": 54, "cohesive_energy_eV_per_atom": 3.76, "band_gap_eV": 0.52, "gap_is_direct": false, "least_direct_gap_eV": 0.7, "density_g_per_cm3": 6.73, "volume_Å3_per_atom": 14.13, "magnetic_order": "antiferromagnetic", "kind_of_order_is_decided_in_this_method": true, "net_moment_μB_per_formula_unit": 0.0, "formation_energy_with_spin_orbit_eV_per_atom": -0.965, "band_gap_with_spin_orbit_eV": 0.51, "dimensions_of_bonding": 3, "is_polar": false, "nearest_neighbours_Å": {"Pd–O": 2.03, "Pb–O": 2.16, "Na–O": 2.23}, "neighbours": {"Na": "4 O (2 at 2.23 and 2 at 2.30 Å) [NaO₄ tetrahedron, angles 107 to 115°]", "Pb": "6 O (2 at 2.16 and 4 at 2.24 Å) [PbO₆ octahedron, angles 78 to 102°]", "Pd": "6 O (2 at 2.03, 2 at 2.04 and 2 at 2.35 Å)", "O1": "1 Pd at 2.04 Å, 1 Na at 2.23 Å and 2 Pb at 2.24 Å", "O2": "2 Pd at 2.03 and 2.35 Å, 1 Pb at 2.16 Å and 1 Na at 2.30 Å"}, "shortest_distances_of_other_pairs_Å": {"Pb–Pd": 3.19, "Pd–Pd": 3.32, "Pb–Pb": 3.36, "Na–Pd": 3.66, "Na–Pb": 3.78, "Na–Na": 3.96}, "lowest_mixture_of_other_formulas": [{"formula": "Na2PbO3", "space_group": "C2/c", "share_of_atoms": 0.343, "formation_energy_eV_per_atom": -1.494, "structure_is_from": "the Materials Project"}, {"formula": "NaPd3O6", "space_group": "P2/m", "share_of_atoms": 0.286, "formation_energy_eV_per_atom": -0.752, "structure_is_from": "our own calculations"}, {"formula": "PbO2", "space_group": "P4_2/mnm", "share_of_atoms": 0.229, "formation_energy_eV_per_atom": -0.964, "structure_is_from": "the Materials Project"}, {"formula": "PbPd6O8", "space_group": "Fm-3m", "share_of_atoms": 0.143, "formation_energy_eV_per_atom": -0.736, "structure_is_by_analogy": true}], "energy_above_that_mixture_meV_per_atom": 54}, "notes_on_the_results": {"notes": ["The crystal's relaxation began in space group Imma with 14 atoms in the primitive cell, and didn't keep that symmetry.", "Through its 4 O, Na shares corners with 6 Pb and 6 Pd. Through its 6 O, Pb shares edges with 2 Pb and 4 Pd, and corners with 6 Na. Through its 6 O, Pd shares edges with 4 Pb and 2 Pd, and corners with 6 Na.", "Spin–orbit coupling changes the gap by at most a third, and on average narrows the direct gaps by under a third of the least one, so the bands are taken not to be inverted by it.", "Without a U, the gap in r²SCAN of a compound with moments on an open d shell can be several times too narrow."]}, "run_times": {"relaxation_and_ground_state": ["The learned potential PET-MAD, first guess at the structure, which DFT may not use (14 atoms): 9 s on 4 vCPUs (AMD EPYC).", "r²SCAN single point, 4 runs (14 atoms): from 6 s (108 k-points, light settings) to 31 s (128 k-points, spin-polarised, light settings) on 4 vCPUs (Intel Xeon), summing to 75 s.", "r²SCAN single point, 17 runs (spin-polarised): from 5 s (14 atoms, 108 k-points, light settings) to 83 s (28 atoms, 256 k-points) on 16 vCPUs (Intel Xeon), summing to 7.3 min.", "r²SCAN relaxation, 8 runs (spin-polarised): from 34 s (14 atoms, 192 k-points, 9 steps) to 2.5 min (28 atoms, 60 k-points, 8 steps) on 16 vCPUs (Intel Xeon), summing to 10 min.", "r²SCAN single point with band energies, 4 runs (28 atoms, spin-polarised): from 16 s (32 k-points, bands at 11 k-points) to 2.2 min (256 k-points, bands at 107 k-points) on 16 vCPUs (Intel Xeon), summing to 5.4 min.", "r²SCAN+SOC single point with band energies, 2 runs (28 atoms, 32 k-points): 37 s (bands at 11 k-points) and 65 s (with a search for the band edges over many further k-points) on 16 vCPUs (Intel Xeon).", "Together these used 6.7 vCPU-hours."]}}